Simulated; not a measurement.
{"formula": "Rb7RhO6", "space_group": "Ibam", "property": "magnetic ground state among collinear orders", "method": {"name": "r²SCAN", "program": "dft", "known_error": "On oxides and halides that come out as metals without a U in our tests, it told rightly whether a magnet has a net moment or is an antiferromagnet in 25 of 44, and gave moments to 32 of 38 that have no magnetic order. Its competing phases and elements may have used any of our builds. Put on one zero, their energies agreed within 0.13 meV per atom in nine of ten, but about one magnetic run in fifty ended in another state."}, "notes": ["The moments are spins alone, and a site's is that within a sphere whose radius is about 0.4 of its atom's shortest bond. That holds only a third to three quarters of a 4d or 5d ion's spin.", "A label such as O1 counts that element's sites, in the structure's order.", "Without a U, r²SCAN can turn an insulating oxide or halide with moments into a metal.", "r²SCAN can give a metal moments that are too large, or that the real one lacks, and can choose the wrong order."], "caution": "Some of these results are doubtful; see the notes after them.", "values": {"magnetic_order": "antiferromagnetic", "kind_of_order_is_decided_in_this_method": false, "net_moment_μB_per_formula_unit": 0.0, "site_moments_μB": {"Rh": [1.11, -1.11], "O1": [0.28, -0.28], "O2": [0.23, -0.23]}, "list_of_orders": [{"order": "spins opposed in half of the Rh–Rh pairs at 6.77 Å, none at 7.25 Å and half at 7.49 Å", "energy_meV_per_magnetic_atom": -1.2}, {"order": "parallel spins", "energy_meV_per_magnetic_atom": 0}, {"order": "spins opposed in all of the Rh–Rh pairs at 6.77 Å, none at 7.25 Å and all at 7.49 Å", "energy_meV_per_magnetic_atom": 5.7}, {"order": "spins opposed in none of the Rh–Rh pairs at 6.77 Å, all at 7.25 Å and half at 7.49 Å", "energy_meV_per_magnetic_atom": 25}, {"order": "the ground state's order (spins opposed in none of the Rh–Rh pairs at 6.77 Å, none at 7.25 Å and all at 7.49 Å)", "energy_meV_per_magnetic_atom": 45}]}, "structure": {"cell": {"a": 7.244, "b": 13.089, "c": 13.595}, "sites": [["Rb", "4a", 0, 0, 0.25], ["Rb", "8j", 0.2337, 0.0365, 0], ["Rb", "16k", 0.1382, 0.2715, 0.1282], ["Rh", "4b", 0.5, 0, 0.25], ["O", "8j", 0.0874, 0.846, 0], ["O", "16k", 0.1698, 0.4005, 0.294]], "relaxed_in": "r²SCAN", "starting_structure": "a calculated one from the Alexandria database"}, "ground_state": {"method": "r²SCAN", "program": "dft", "energy_above_hull_meV_per_atom": 48}, "notes_on_the_results": {"notes": ["By their coarse meshes of k-points, the list's energies can be several meV off.", "The magnetic order is undecided, since the orders that were compared may have ended in different structures or states. The values are for the one that ends lowest. Spins are parallel out to 7.24 Å, and opposed in all of the Rh–Rh pairs at 7.48 Å and in none at 9.93 Å. The spins form alternating (010) layers, 6.5 Å apart. With its spins parallel, the net moment is 3.20 μB per formula unit, which counts the spin outside the spheres too.", "This is the lowest state found from ten collinear starts. The list's distances and energies, per Rh, are from rougher runs with fewer k-points, on the structure relaxed from parallel spins. With the two compared states relaxed and with the full k-points, this state lies 16.1 meV per Rh below parallel spins. The order that is lowest in the list has no final run to set against this one, so the pattern of the opposed spins is in doubt. The list leaves out further states, from +27 up.", "This order ends lower than in the list, after a relaxation that shifts atoms by up to 0.04 Å.", "The spins lie far apart for so large a coupling. So the final difference probably comes from a distortion or a state that only one of the orders reached.", "The ground state's Fermi level lies about 0.1 eV below a gap of about 0.7 eV, with 4 holes between them for every 56 atoms.", "The ground state leaves out spin–orbit coupling, which is strong on Rh, and can change or remove the moments, and with them the order and any gap."]}}